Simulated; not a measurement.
{"formula": "YPt2GaSi", "space_group": "P4/nmm", "property": "Bader charges", "method": {"name": "r²SCAN, with Bader's analysis of the density", "program": "our DFT code", "known_error": "In our tests on over 100 crystals, our DFT code's and VASP's mean charges of an element differed by 0.01 e in the median, and by about 0.3 e at most, in perchlorates, where our DFT code's match a calculation with all the electrons."}, "notes": ["Sites are numbered by element in the order of the structure's list, and are given only where an element's atoms differ by 0.05 e or more.", "A Bader charge is not an oxidation state: in a salt it's usually smaller, and in an alloy it also counts how the atoms share the space.", "Our own script averages the atoms' charges, and gives any maximum of the density on a bond between two like atoms of a non-metal or metalloid to those atoms.", "Electrons between the atoms, as in an electride, count as an atom's unless the density has a maximum there.", "The values leave out spin–orbit coupling."], "structure": {"origin_choice": 2, "cell": {"a": 4.156, "c": 10.243}, "sites": [["Y", "2c", 0.25, 0.25, 0.2503], ["Pt", "2a", 0.75, 0.25, 0], ["Pt", "2c", 0.25, 0.25, 0.6447], ["Ga", "2b", 0.75, 0.25, 0.5], ["Si", "2c", 0.25, 0.25, 0.8711]], "relaxed_in": "r²SCAN", "starting_structure": "a calculated one from the Open Quantum Materials Database"}, "values": {"mean_charges_e": {"Y": 1.84, "Pt": -1.65, "Ga": 0.4, "Si": 1.06}, "charges_of_unlike_sites_e": {"Pt1": -1.35, "Pt2": -1.95}, "mean_basin_volumes_Å3": {"Y": 15.0, "Pt": 24.1, "Ga": 14.1, "Si": 11.2}}, "ground_state": {"method": "r²SCAN", "program": "our DFT code", "energy_above_hull_meV_per_atom": 0, "magnetic_order": "none"}, "run_times": {"this_property": ["Our DFT code, r²SCAN single point with Bader charges (10 atoms, 486 k-points): 36 s on 4 vCPUs (AMD EPYC)."]}}